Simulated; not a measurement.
{"formula": "Y2NiRhAl", "space_group": "Imm2", "property": "optical response and colour of a metal", "method": {"name": "r²SCAN", "program": "dft", "known_error": "In our tests on 21 metals, its reflectance near 633 nm missed the measured one by 4 percentage points in the median, but by 19 to 28 in copper, TiN and AuAl₂, and in an earlier test by 38 in VN."}, "notes": ["The spectrum is that of independent particles, without local fields or spin–orbit coupling. The free electrons' damping isn't calculated, but taken as 0.1 eV. The transitions between bands are smeared by 0.1 eV, and their lifetimes, which would smooth peaks and dips, are left out.", "A reflectance is a flat surface's at normal incidence, and the colour is that of its mirror reflection in daylight. They and ε are means over polarisations. The film is free-standing and has that mean ε, and the sunlight is AM1.5G. The sphere is far smaller than the wavelength, and a value for a range is a mean over photon energy.", "The lowest plasmon is taken as the first energy at which ε₁ rises through zero with an ε₂ under 2, or under 5 if that zero is sharp. The strongest peak of energy loss can lie far higher. Over 8 eV ε₁ often grazes zero, so the plasmon can be many eV wide, and another zero could have counted. Its energy hasn't been tested against measurement."], "values": {"unscreened_plasma_energy_of_free_electrons_eV": 4.12, "least_unscreened_plasma_energy_over_polarisations_eV": 2.75, "polarisation_of_plasmon_and_onset": "along a", "lowest_plasmon_eV": 13.11, "interband_onset_eV": null, "reflectance_percent": {"450 nm": 50, "550 nm": 48, "633 nm": 55, "650 nm": 57}, "permittivity_at_633_nm": {"ε1": -3.3, "ε2": 16}, "interband_ε2": {"0.5 eV": 53, "0.75 eV": 44, "1 eV": 26, "1.25 eV": 23, "1.5 eV": 21, "2 eV": 15, "3 eV": 13, "5 eV": 5.9}, "plasmonic_quality_−ε1/ε2_at_633_nm": 0.21, "colour_CIELAB": {"L*": 76, "a*": 3, "b*": 0, "C*": 3}, "sunlight_absorbed_by_an_opaque_piece_percent": 41, "daylight_through_a_10_nm_film_percent": 29, "width_of_hyperbolic_range_eV": 0.0, "absorption_of_a_small_sphere_in_water_um2_per_um3": {"400 to 700 nm": 18, "700 to 1350 nm": 5.7}, "mean_interband_ε2_from_800_to_2500_nm": 32}, "structure": {"cell": {"a": 4.147, "b": 8.405, "c": 5.562}, "sites": [["Y", "4d", 0, 0.2985, 0], ["Ni", "2a", 0, 0, 0.2515], ["Rh", "2a", 0, 0, 0.7286], ["Al", "2b", 0, 0.5, 0.5045]], "relaxed_in": "r²SCAN", "starting_structure": "a calculated one from the Open Quantum Materials Database"}, "ground_state": {"method": "r²SCAN", "program": "dft", "energy_above_hull_meV_per_atom": 5, "magnetic_order": "none"}, "notes_on_the_results": {"notes": ["The free electrons' plasma energy is 4.12 eV (5.4 along a, 3.8 along b and 2.7 along c). The plasmon is given for light polarised along a, where the crystal conducts best. With the transitions between bands, the lowest plasmon lies at 13.11 eV, where that polarisation's ε₁ rises through zero and ε₂, with the free electrons' part, is 0.92.", "For light polarised along a, the ε₂ of the transitions between bands is already over 1 at 0.3 eV, the lowest energy that is looked at, so no onset is given. A clear window, in which it stays under 1 just above the plasmon, is looked for only where the plasmon lies under 5 eV.", "At 633 nm, by axis, ε is −6.2 + 10i along a, −0.33 + 13i along b and −3.3 + 24i along c. Depending on the polarisation, it reflects 58% along a, 47% along b and 59% along c, a contrast of 12 points.", "The absorption of a small sphere of it in water has no strong, clear peak between 0.5 and 5 eV, but rises to 84 μm² per μm³ by 5 eV. The sphere's plasmon needs ε₁ near −3.5 and a small ε₂.", "From 1.98 eV to 3.03 eV, ε₁ is negative for one polarisation and positive for another, and that is the widest of several such stretches. But to count as hyperbolic it has to be larger in size than ε₂ in both, and no such range is 0.05 eV wide. Within that stretch it comes nearest at 2.76 eV, where ε is −1.6 + 12i along a, 4.3 + 14i along b and −6.1 + 15i along c."]}, "run_times": {"this_property": ["r²SCAN single point with independent-particle optics (5 atoms, 675 k-points, 80 bands, k·p interpolation between the k-points): 79 s on 4 vCPUs (AMD EPYC)."]}}